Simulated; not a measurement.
{"formula": "EuOI", "space_group": "P4/nmm", "property": "plasma frequency and Fermi velocity", "method": {"name": "r²SCAN+rVV10", "program": "The DFT code and BoltzTraP2 26.3.1", "known_error": "In our tests on 28 metals, its plasma frequencies missed the measured ones by 13% in the median and were mostly too high, most of all in the magnets Fe and FeSn, at 1.7 and 2.6 times the measured."}, "notes": ["BoltzTraP2 interpolated the bands from 324 irreducible k-points. The sums over the Fermi surface are at 300 K, without spin–orbit coupling. The plasma frequency is Drude's, unscreened. All electrons are taken to have one mean free path λ, which isn't calculated. Correlations that make electrons heavier are left out.", "These are the figures of the magnetic order that is given, and can change much with that order.", "The remaining notes are on the crystal's structure and ground state.", "r²SCAN can make the volume of a compound of divalent Eu 5% too small. It also binds trivalent Eu too weakly, by about 0.6 eV for each Eu atom beyond its usual error, in our test against measurement."], "caution": "Some of these results are doubtful; see the notes after them.", "values": {"plasma_frequency_eV": 1.08, "rms_fermi_velocity_1e5_m_per_s": 1.28, "resistivity_times_mean_free_path_1e-16_ohm_m2": 65.2, "lowest_plasma_frequency_eV": 0.6, "highest_plasma_frequency_eV": 1.26, "resistivity_times_mean_free_path_along_best_axis_1e-16_ohm_m2": 50.6, "resistivity_times_mean_free_path_along_worst_axis_1e-16_ohm_m2": 153, "spin_polarisation_of_current_percent": 99}, "structure": {"origin_choice": 2, "cell": {"a": 3.98, "c": 9.267}, "sites": [["Eu", "2c", 0.25, 0.25, 0.1236], ["O", "2a", 0.75, 0.25, 0], ["I", "2c", 0.25, 0.25, 0.6694]], "relaxed_in": "r²SCAN+rVV10", "starting_structure": "a measured one from the Crystallography Open Database"}, "ground_state": {"method": "r²SCAN+rVV10", "program": "dft", "energy_above_hull_meV_per_atom": 0, "magnetic_order": "ferromagnetic"}, "notes_on_the_results": {"notes": ["The plasma frequency is 1.26 eV in the ab plane and 0.60 along c, with a root mean square of 1.08.", "The resistivity times λ is 50.6 × 10⁻¹⁶ Ω m² in the ab plane and 153 along c, with a harmonic mean of 65.2.", "The mean plasma frequency is 1.08 eV for the majority spin and 0.07 eV for the minority spin, which add in squares. In these sums the two spins have 0.67 and 0.00 states per eV and atom. With one relaxation time, the current's spin polarisation is 99%, in favour of the majority spin.", "r²SCAN+rVV10 puts europium's filled 4f states too high, so the real crystal may be a semiconductor, with no Fermi surface.", "The remaining notes are on the crystal's structure and ground state.", "Its Eu has a moment of about 6 μB, which marks it as trivalent, or nearly so. The real trivalent ion has no moment in its ground state, since its orbital moment, which is left out here, cancels its spin. r²SCAN+rVV10 also puts its one empty majority-spin 4f level at or just above the Fermi level, which closes any real gap or makes it far too narrow.", "r²SCAN puts europium's filled 4f states too high, which often closes a gap, and then makes its magnetic order unreliable. In that functional the crystal's electrons nearly fill whole bands, so the real one may well be a semiconductor.", "Spin–orbit coupling takes the ground state's density of states at the Fermi level from 0.68 to 0.99 per eV per atom. So large a change may come from a sharp peak, and is then unreliable.", "r²SCAN+rVV10 can choose the wrong magnetic order in a metal."]}, "run_times": {"this_property": ["r²SCAN+rVV10 single point with band energies, 5 runs (6 atoms, 588 k-points, spin-polarised): from 12 s (bands at 147 k-points) to 38 s (bands at 320 k-points) on 16 vCPUs (AMD EPYC), summing to 1.8 min.", "BoltzTraP2, band interpolation and Boltzmann transport, 3 runs (6 atoms): from 3 s (12 bands, 60 irreducible k-points) to 5 s (13 bands, 324 irreducible k-points) on 4 vCPUs (Intel Xeon), summing to 12 s.", "Together these used 30 vCPU-minutes."]}}